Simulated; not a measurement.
{"formula": "CaCo2B2N", "space_group": "I4/mmm", "property": "magnetic moments under pressure", "method": {"name": "r²SCAN, from cells of slightly less and more volume with the shape and atoms relaxed, at 0 K", "program": "dft", "known_error": "In our tests of r²SCAN on three strongly magnetic metals, the net moment's fall with pressure was within 12% of the measured one in two of them, but three times too small in YFe₂, and in 29 crystals whose d ln m/d ln V was 1 or more, another meta-GGA found no magnetic order in half, and typically differed by a factor of two in the rest."}, "notes": ["The remaining notes are on the crystal's structure and ground state.", "r²SCAN can give a metal moments that are too large, or that the real one lacks, and can choose the wrong order.", "r²SCAN puts the magnetic metals Cr, Fe and Co too low in energy beside many of their compounds, so this crystal's energy above the hull may be too high."], "caution": "Some of these results are doubtful; see the notes after them.", "structure": {"cell": {"a": 3.447, "c": 10.457}, "sites": [["Ca", "2a", 0, 0, 0], ["Co", "4d", 0, 0.5, 0.25], ["B", "4e", 0, 0, 0.3628], ["N", "2b", 0, 0, 0.5]], "relaxed_in": "r²SCAN", "starting_structure": "a calculated one, made by putting other elements into a structure from the Materials Project or the Crystallography Open Database and relaxing it with the learned potential PET-OMat"}, "values": {"log_moment_slope_with_log_volume": 3.76, "hydrostatic_bulk_modulus_GPa": 173}, "ground_state": {"method": "r²SCAN", "program": "dft", "energy_above_hull_meV_per_atom": 74, "magnetic_order": "antiferromagnetic"}, "notes_on_the_results": {"notes": ["With 2% less and more volume (steps of 0.02 in ln V), and the shape and atoms relaxed, in the same magnetic order, the pressure changes by +3.62 and −3.31 GPa, which is a bulk modulus of 173 GPa. Each 1% of volume changes a by 0.36% and c by 0.29%.", "The integral of the spin density's size, which is 0.40 μB per atom, changes by −8.16% when squeezed and by +6.87% when stretched, so d ln m/d ln V is 3.76.", "Its elastic constants didn't settle whether the structure is mechanically stable, and these results are for it with its symmetry kept."]}, "run_times": {"this_property": ["r²SCAN relaxation in a fixed cell, 7 runs (12 atoms, 726 k-points, spin-polarised): from 14 s (4 steps) to 33 s (3 steps) on 16 vCPUs, summing to 2.4 min."]}}